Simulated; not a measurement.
{"formula": "C2H7BF4N4O", "space_group": "P2_1/c", "property": "effective masses", "method": {"name": "r²SCAN+rVV10 without spin–orbit coupling or phonons, as the bare bands' conductivity masses, averaged over each edge's carriers at 300 K", "program": "The DFT code and BoltzTraP2 26.3.1"}, "notes": ["A carrier's mass is the harmonic mean over directions.", "The distance to the next band is the least at one k-point, among the states within 0.1 eV of the edge.", "A density-of-states mass gives the effective density of states at 300 K, and can lie under the conductivity mass where a band isn't parabolic.", "Values are capped at 50 mₑ. A heavier mass is only rough, and the interpolation's noise can make it far too light.", "Coordinates of k are in the reciprocal axes of the conventional cell.", "The remaining notes are on the crystal's structure and ground state.", "In a crystal of molecules, the gap in r²SCAN+rVV10 was typically 35 to 45% narrower than by G₀W₀ in our tests."], "values": {"electron_mass_mₑ": 25, "electron_masses_by_direction_mₑ": {"along b": 17, "along c": 18, "normal to the bc plane": "over 50"}, "electron_density_of_states_mass_mₑ": 15, "effective_density_of_conduction_states_at_300_K_per_cm3": 1.5e+21, "conduction_bottom_at": "zone-boundary point k = (0.5, 0, 0)", "distance_to_the_next_conduction_band_eV": 0.0, "hole_mass_mₑ": 24, "hole_masses_by_direction_mₑ": {"along c": 9.7, "along b": 45, "normal to the bc plane": "over 50"}, "hole_density_of_states_mass_mₑ": 22, "effective_density_of_valence_states_at_300_K_per_cm3": 2.6e+21, "valence_top_at": "zone-boundary point k = (0.5, 0.5, −0.5)", "distance_to_the_next_valence_band_eV": 0.0}, "structure": {"cell": {"a": 7.792, "b": 9.296, "c": 9.455, "beta": 106.1}, "sites": [["C", "4e", 0.1279, 0.2128, 0.4887], ["C", "4e", 0.1326, 0.6059, 0.1865], ["H", "4e", 0.0887, 0.1783, 0.2649], ["H", "4e", 0.1259, 0.5627, 0.3963], ["H", "4e", 0.1743, 0.6471, -0.0097], ["H", "4e", 0.322, 0.516, 0.355], ["H", "4e", 0.358, 0.5768, 0.1243], ["H", "4e", 0.3553, 0.2267, 0.4206], ["H", "4e", 0.3715, 0.2148, 0.0979], ["B", "4e", 0.3377, 0.5542, 0.7153], ["O", "4e", 0.0589, 0.2211, 0.5914], ["N", "4e", 0.0366, 0.1588, 0.3512], ["N", "4e", 0.1973, 0.5575, 0.3221], ["N", "4e", 0.2263, 0.6002, 0.0897], ["N", "4e", 0.2949, 0.2461, 0.9983], ["F", "4e", 0.1638, 0.5445, 0.6246], ["F", "4e", 0.3479, 0.647, 0.8319], ["F", "4e", 0.3949, 0.0858, 0.2731], ["F", "4e", 0.4548, 0.5976, 0.6342]], "relaxed_in": "r²SCAN+rVV10", "starting_structure": "a measured one from the Crystallography Open Database"}, "ground_state": {"method": "r²SCAN+rVV10", "program": "dft", "energy_above_hull_meV_per_atom": 19, "magnetic_order": "none"}, "notes_on_the_results": {"notes": ["Electrons, whose edge lies at the zone-boundary point k = (0.5, 0, 0): 17.4 mₑ along b, 18.4 along c and 110 normal to the bc plane, with a harmonic mean of 24.8. Their density-of-states mass, with all bands and valleys, is 15.4 mₑ. At the edge's own wavevector, the next band lies 0.14 eV higher. Among the states within 0.1 eV of the edge, that vertical distance falls to zero.", "Holes, whose edge lies at the zone-boundary point k = (0.5, 0.5, −0.5): 9.73 mₑ along c, 45.3 along b and 700 normal to the bc plane, with a harmonic mean of 23.8. Their density-of-states mass, with all bands and valleys, is 22.2 mₑ. Two bands meet at the edge, to within 5 meV."], "on_the_method": {"known_error": "We have no test on crystals of molecules or on bands as narrow as its electrons' and holes', whose masses depend strongly on the functional, and whose real carriers often hop as small polarons."}}, "run_times": {"this_property": ["r²SCAN+rVV10 single point with band energies, 6 runs (76 atoms, 16 k-points): from 11 s (bands at 2 k-points) to 1.8 min (bands at 320 k-points) on 16 vCPUs (Intel Xeon), summing to 5.5 min.", "BoltzTraP2, band interpolation and Boltzmann transport (76 atoms, 14 bands, 232 irreducible k-points): 3 s on 4 vCPUs (AMD EPYC).", "Together these used 88 vCPU-minutes."]}}